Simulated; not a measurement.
{"fragment": "CH3C(O)CHCCH", "formula": "C5H5O", "face": "Mo(321)", "about": "Part of a network of reactions for the thermal atomic layer deposition of Mo on itself. The slab was cut from the crystal at rev-vdW-DF2's lattice (a = 3.149 Å), and is 8.2 Å thick, with its lowest 45% of atoms held. It has narrow (110) terraces, between close-packed steps. In rev-vdW-DF2's tests of this slab with Cl, CO and an adatom, a finer k-mesh than the energies' moved an energy of adsorption by up to 0.02 eV (0.9%), a wider cell (where the site was the same) by 0.010 eV (0.5%), and more held layers by 0.007 eV (0.4%), where the percentages are of those energies' mean size.", "method": "Plane-wave PAW DFT. rev-vdW-DF2 made the structures and vibrations, from starts that learned potentials proposed, and r²SCAN+rVV10, optB88-vdW and RPBE are single points on those structures. optB88-vdW is close kin to rev-vdW-DF2, so their agreement shows little, and RPBE has no dispersion, so it binds large fragments too weakly. A star marks what is adsorbed. Each fragment is alone in its cell on a clean face, where a film that grows is crowded and rough. Energies are electronic, with no zero-point energy unless they say so. The slab is Mo66, with its lowest 30 atoms held, in a cell of 1.11 nm² by 25 Å, with a dipole correction. Its k-mesh is 2×2 shifted for structures and 3×3 for energies, which are extrapolated from a Gaussian smearing of 0.2 eV. Each energy had a search for lower electronic states. rev-vdW-DF2's also tested for a magnet, and the other methods have spin only where it found one. Free molecules and solids were relaxed in rev-vdW-DF2 too, in cells and meshes of their own, and each method has one cutoff for them and the slab. Atoms count as bonded within 1.22 times the sum of their covalent radii plus 0.1 Å, and hollows of different stacking aren't told apart. Wavenumbers are with the slab held still, so by the reduced mass the stretch of a bond to one of its atoms is too low, by up to about half where that atom is much the lighter.", "search": "The learned potential PET-MAD relaxed 112 starts, which were made by docking it at random sites. It then tried 96 changes to the lowest. Another learned potential relaxed 144 more starts. DFT relaxed 5 of the proposed structures.", "known_errors": ["Against 9 binding energies of H, O and small molecules on Ru, Rh and Ir, derived from measurements, the mean absolute error was 0.33 eV (29% of the mean size) in rev-vdW-DF2, 0.49 (43%) in r²SCAN+rVV10, 0.33 (29%) in optB88-vdW and 0.29 (25%) in RPBE. In rev-vdW-DF2, all of them were too strong. RPBE's error is mostly that of NH₃ and two alkanes, which it binds too weakly or not at all. In rev-vdW-DF2, 7 differences between them of over 0.2 eV (0.61 on average) were 25% off, and 100% had the right sign. So rev-vdW-DF2 missed our pass mark (0.2 eV and 25%, with differences under 50% off and 85% right in sign). Trends between faces are barely tested. No measured case had a halogen, a precursor or a large ligand, or was on Mo or a compound.", "A random 75 early fragments were searched again, about three times as hard and from another seed. In rev-vdW-DF2 that found a state over 0.1 eV lower (3% of a mean formation energy) in 6 of them, by at most 0.8 eV. The larger ones among them had had about 50 to 65 starts on PET-MAD, where later ones have 112."], "first_starts_that_became_something_else_on_PET-MAD": {"CH3C(O)CHCC* + H*": 1}, "formation_energy_eV": {"reaction": "5 CH4(g) + H2O(g) → CH3C(O)CHCCH* + 8.5 H2(g)", "rev-vdW-DF2": 2.52, "r²SCAN+rVV10": 2.91, "optB88-vdW": 2.49, "RPBE": 4.29, "range": "1.80 eV, 59% of their mean size (0.42 eV without RPBE)", "signs": "agree"}, "in_rev-vdW-DF2": {"bonded": "C to 3 Mo (×2); O to 2 Mo", "bonds_to_the_slab_Å": {"C1–Mo(s)": [2.19, 2.29, 2.31], "C3–Mo(s)": [2.19, 2.34, 2.37], "O11–Mo(s)": [2.12, 2.14]}, "own_bonds_Å": {"C1–C3": 1.43, "C3–C4": 1.46, "C4–C6": 1.36, "C6–C7": 1.49, "C6–O11": 1.37}, "bader_charge_e": -1.67, "bader_charges_e": {"C1": -0.62, "C3": -0.53, "C4": -0.01, "C6": 0.49, "C7": 0.04, "O11": -1.16}, "work_function_eV": {"clean": 4.45, "with_it": 4.02}, "d_band_centre_of_the_bonded_atoms_when_clean_eV": -0.17, "largest_move_of_a_slab_atom_Å": 0.14, "wavenumbers_cm-1": "61 130 160 194 219 248 305 315 390 434 476 554 559 603 746 789 899 944 998 1019 1070 1156 1205 1270 1359 1416 1425 1565 2922 2924 2977 3042 3050", "poses_and_their_eV_above_it_on_the_structures_mesh": [["C to 3 Mo; C to 4 Mo; C to 1 Mo (×2); O to 2 Mo", 0.0], ["C to 3 Mo (×2); O to 2 Mo", 0.0], ["C to 3 Mo (×2); C to 1 Mo; O to 2 Mo", 0.09], ["C to 4 Mo; H to 1 Mo; C to 3 Mo; O to 2 Mo", 0.12], ["C to 4 Mo; C to 3 Mo; C to 1 Mo; O to 2 Mo", 0.26]], "structure_Å": "C1 0.00 0.00 1.07; H2 -0.16 -0.73 1.88; C3 -0.33 1.37 1.34; C4 -0.99 1.79 2.58; H5 -1.16 1.06 3.38; C6 -1.47 3.05 2.73; C7 -2.25 3.58 3.88; H8 -3.25 3.91 3.53; H9 -1.75 4.47 4.31; H10 -2.38 2.83 4.66; O11 -1.24 3.95 1.72; Mo(s) 0.71 -1.13 -0.67; Mo(s) -1.33 0.74 -0.67; Mo(s) 1.66 1.22 0.06; Mo(s) -0.28 3.12 0.03; Mo(s) -2.25 4.97 0.13"}, "run_times": ["a search for a fragment's poses with the learned potential PET-MAD (77 atoms): 434 s on 16 vCPUs (AMD EPYC).", "relaxations with a learned potential, and not DFT (77 atoms): 26 s on one shared H100.", "rev-vdW-DF2 relaxation of a slab, 6 runs (66 to 77 atoms): 29 to 389 s each on 16 vCPUs (AMD EPYC, Intel Xeon).", "rev-vdW-DF2 single point on a slab, with a search for lower electronic states, 4 runs (66 to 77 atoms): 16 to 400 s each on 16 vCPUs (AMD EPYC).", "r²SCAN+rVV10 single point on a slab, with a search for lower electronic states, 2 runs (66 to 77 atoms): 117 to 143 s each on 16 vCPUs (AMD EPYC).", "optB88-vdW single point on a slab, with a search for lower electronic states, 2 runs (66 to 77 atoms): 36 to 88 s each on 16 vCPUs (AMD EPYC, Intel Xeon).", "RPBE single point on a slab, with a search for lower electronic states, 2 runs (66 to 77 atoms): 34 to 71 s each on 16 vCPUs (AMD EPYC, Intel Xeon).", "rev-vdW-DF2 force constants of an adsorbate by finite differences in the DFT code, 2 runs (77 atoms): 648 to 1,115 s each on 16 vCPUs (AMD EPYC, Intel Xeon)."]}